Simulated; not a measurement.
{"formula": "Ni3O2(BO3)", "space_group": "P2/m", "property": "electric field gradients and quadrupole couplings", "method": {"name": "r²SCAN+U (U = 2.4 eV on Ni)", "program": "our DFT code", "known_error": "In our tests on 74 crystals, none a known magnet or with a U, 83 quadrupole couplings lay typically 10% from the measured ones, but small ones can be far off, and in four salts with nearly degenerate d orbitals Fe's Mössbauer splittings were mostly 1.6 to 3 times too large."}, "notes": ["The gradients are for atoms at rest. Vzz is the tensor's principal value of largest size. A coupling is the size of eQVzz/h, for the isotope's tabulated quadrupole moment Q (Stone, IAEA, INDC(NDS)-0833, 2021). A site's number counts its element's sites in the structure's order.", "The gradients are those of the magnetic state, whose order, uneven filling of the orbitals or slight distortion can give a site a gradient or an asymmetry that the structure's symmetry forbids. Where it makes a site's atoms differ, the largest is given. An NQR line leaves out the hyperfine field of that order, which would split it.", "The remaining notes are on the crystal's structure and ground state.", "r²SCAN+U can choose the wrong magnetic order, or give one to a crystal that really has none."], "caution": "Some of these results are doubtful; see the notes after them.", "values": {"sites": {"Ni1": {"Vzz_1e21_V_per_m2": -1.18, "asymmetry": 0.04, "isotope": "61Ni", "quadrupole_coupling_size_MHz": 4.64, "highest_NQR_line_MHz": 2.32}, "Ni2": {"Vzz_1e21_V_per_m2": -2.78, "asymmetry": 0.48, "isotope": "61Ni", "quadrupole_coupling_size_MHz": 10.9, "highest_NQR_line_MHz": 5.66}, "Ni3": {"Vzz_1e21_V_per_m2": -0.51, "asymmetry": 0.06, "isotope": "61Ni", "quadrupole_coupling_size_MHz": 2.01, "highest_NQR_line_MHz": 1.01}, "Ni4": {"Vzz_1e21_V_per_m2": -0.77, "asymmetry": 0.32, "isotope": "61Ni", "quadrupole_coupling_size_MHz": 3.03, "highest_NQR_line_MHz": 1.54}, "Ni5": {"Vzz_1e21_V_per_m2": -4.54, "asymmetry": 0.01, "isotope": "61Ni", "quadrupole_coupling_size_MHz": 17.8, "highest_NQR_line_MHz": 8.89}, "B": {"Vzz_1e21_V_per_m2": 2.76, "asymmetry": 0.03, "Vzz_axis": "along b", "isotope": "11B", "quadrupole_coupling_size_MHz": 2.71, "highest_NQR_line_MHz": 1.36}, "O1": {"Vzz_1e21_V_per_m2": 4.9, "asymmetry": 0.6, "isotope": "17O", "quadrupole_coupling_size_MHz": 3.03, "highest_NQR_line_MHz": 0.857}, "O2": {"Vzz_1e21_V_per_m2": 4.57, "asymmetry": 0.76, "isotope": "17O", "quadrupole_coupling_size_MHz": 2.83, "highest_NQR_line_MHz": 0.779}, "O3": {"Vzz_1e21_V_per_m2": 5.0, "asymmetry": 0.65, "isotope": "17O", "quadrupole_coupling_size_MHz": 3.09, "highest_NQR_line_MHz": 0.867}, "O4": {"Vzz_1e21_V_per_m2": -4.13, "asymmetry": 0.28, "isotope": "17O", "quadrupole_coupling_size_MHz": 2.56, "highest_NQR_line_MHz": 0.755}, "O5": {"Vzz_1e21_V_per_m2": -6.0, "asymmetry": 0.58, "isotope": "17O", "quadrupole_coupling_size_MHz": 3.71, "highest_NQR_line_MHz": 1.05}}}, "structure": {"cell": {"a": 5.309, "b": 2.953, "c": 10.512, "beta": 95.16}, "sites": [["Ni", "1a", 0, 0, 0], ["Ni", "1c", 0, 0, 0.5], ["Ni", "1d", 0.5, 0, 0], ["Ni", "1h", 0.5, 0.5, 0.5], ["Ni", "2n", 0.2099, 0.5, 0.7766], ["B", "2m", 0.2962, 0, 0.2623], ["O", "2m", 0.0596, 0, 0.1973], ["O", "2m", 0.3154, 0, 0.3936], ["O", "2m", 0.4881, 0, 0.801], ["O", "2n", 0.1766, 0.5, 0.5881], ["O", "2n", 0.2448, 0.5, 0.97]], "relaxed_in": "r²SCAN+U (U = 2.4 eV on Ni)", "starting_structure": "a guess, made by putting other elements into another crystal's structure, and relaxing or resizing it with learned potentials"}, "ground_state": {"method": "r²SCAN+U", "program": "our DFT code", "energy_above_hull_meV_per_atom": 0, "magnetic_order": "ferromagnetic", "kind_of_order_is_decided_in_this_method": false}, "notes_on_the_results": {"notes": ["By Löwdin's projections, B's p orbital along the axis of Vzz holds 0.53 electrons, and the two across it 0.64 each on average. These counts move charge from anions to cations, so they compare only between sites with like neighbours, and to about 0.03 electron. In our tests an imbalance of under 0.2 electron followed the gradient poorly.", "The gradient at Ni1, Ni2, Ni3, Ni4 and Ni5 is less sure than the known error says. In our repeats of gradients over 0.3 × 10²¹ V/m² that passed our other checks, our DFT code's and VASP's sizes differed by over a quarter at 17 of 48 sites of Ni and 12 of 44 of Ir, against 4% of all others.", "At Ni1, Ni2, Ni3, Ni4, Ni5, O1, O2, O3, O4 and O5, a coarser mesh of k-points may change the gradient by up to a quarter, or by 0.04 × 10²¹ V/m² where it is small.", "The remaining notes are on the crystal's structure and ground state.", "The magnetic order is undecided, since the lowest states are too close to rank with confidence.", "The electrons with a U may settle in several states, and this is the lowest that a search found in this cell.", "The crystal comes out as a metal with its U, which suits insulators: a U favours moments, and an order of charges or orbitals that would open a gap can be missed."]}, "run_times": {"this_property": ["Our DFT code, r²SCAN+U single point with electric field gradients, 2 runs (18 atoms, spin-polarised): 80 s (560 k-points) and 2.7 min (1,152 k-points) on 16 vCPUs (AMD EPYC).", "Our DFT code, r²SCAN+U single point (18 atoms, 560 k-points, spin-polarised): 94 s on 16 vCPUs (AMD EPYC).", "Together these used 89 vCPU-minutes."]}}